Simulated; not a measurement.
{"formula": "Hf2NbAu", "space_group": "P4/mmm", "property": "electric field gradients and quadrupole couplings", "method": {"name": "r²SCAN", "program": "dft", "known_error": "These runs use's own PAW data, which differ from the ground state's."}, "notes": ["The gradients are for atoms at rest. Vzz is the tensor's principal value of largest size. A coupling is the size of eQVzz/h, for the isotope's tabulated quadrupole moment Q (Stone, IAEA, INDC(NDS)-0833, 2021).", "Spin–orbit coupling is left out, which can move the gradients at and beside Hf and Au. In our tests it moved some heavy elements' by next to nothing, and Bi's in Bi₂Se₃ by over half."], "caution": "Some of these results are doubtful; see the notes after them.", "values": {"sites": {"Hf": {"Vzz_1e21_V_per_m2": 8.75, "asymmetry": 0.0, "isotope": "177Hf", "quadrupole_coupling_size_MHz": 713, "highest_NQR_line_MHz": 153}, "Nb": {"Vzz_1e21_V_per_m2": 11.0, "asymmetry": 0.0, "isotope": "93Nb", "quadrupole_coupling_size_MHz": 84.8, "highest_NQR_line_MHz": 14.1}, "Au": {"Vzz_1e21_V_per_m2": -28.9, "asymmetry": 0.0, "Vzz_axis": "along c", "isotope": "197Au", "quadrupole_coupling_size_MHz": 382, "highest_NQR_line_MHz": 191}}}, "structure": {"cell": {"a": 3.41, "c": 6.703}, "sites": [["Hf", "2g", 0, 0, 0.2444], ["Nb", "1c", 0.5, 0.5, 0], ["Au", "1d", 0.5, 0.5, 0.5]], "relaxed_in": "r²SCAN", "starting_structure": "a calculated one from the Alexandria database"}, "ground_state": {"method": "r²SCAN", "program": "dft", "energy_above_hull_meV_per_atom": 58, "magnetic_order": "none"}, "notes_on_the_results": {"notes": ["By Löwdin's projections in the DFT code, Au's d orbitals hold 9.50 electrons, and dxy + dx²−y² − (dxz + dyz)/2 − dz² is +0.03, with z along the axis of Vzz. These counts move charge from anions to cations, so they compare only between sites with like neighbours, and to about 0.03 electron. A positive imbalance makes Vzz more positive, but uneven p orbitals, which aren't counted, often outweigh it.", "The gradient at Au is less sure than the known error says. Those of linear gold(I) were 11 to 38% too small, and those of square-planar gold(III) up to 1.9 mm/s off, most of all where the measured one is near zero.", "At Hf and Nb, a coarser mesh of k-points may change the gradient by up to a quarter, or by 0.04 × 10²¹ V/m² where it is small."]}, "run_times": {"this_property": ["r²SCAN single point with electric field gradients (4 atoms, 12,672 k-points): 4.8 min on 4 vCPUs (Intel Xeon).", "r²SCAN single point with electric field gradients on a coarser k-mesh as a check (4 atoms, 5,202 k-points): 1.8 min on 4 vCPUs (Intel Xeon).", "r²SCAN single point (4 atoms, 2,700 k-points): 26 s on 4 vCPUs (AMD EPYC).", "Together these used 28 vCPU-minutes."]}}